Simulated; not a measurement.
{"formula": "AgIn5Te4Se4", "space_group": "P-42m", "property": "refractive index and optical absorption", "method": {"name": "r²SCAN+rVV10 by independent particles, moved to HSE06's gap, without excitons, local fields, phonons or spin–orbit coupling", "program": "dft", "known_error": "In our tests on 54 crystals with direct gaps over 1.2 eV, it missed the refractive index measured below the gap by 3% on average, while Abbe numbers were about a quarter too high, and absorption near the edge was often only half the measured."}, "notes": ["If p, d or f levels of Te form a band edge, spin–orbit coupling mixes them, which can shrink the spread between polarisations.", "The onsets share the error of HSE06's gap. In our tests on 80 compounds of Cu or Ag, HSE06 missed the measured gap by 0.35 eV on average, and was usually too narrow.", "The remaining notes are on the crystal's structure and ground state.", "r²SCAN+rVV10 puts Cu's and Ag's filled d levels too high, so such a compound's gap is typically 0.6 to 1.1 eV too narrow, and can close."], "caution": "Some of these results are doubtful; see the notes after them.", "structure": {"cell": {"a": 6.08, "c": 11.983}, "sites": [["Ag", "1a", 0, 0, 0], ["In", "1b", 0.5, 0.5, 0.5], ["In", "4m", 0, 0.5, 0.2634], ["Te", "4n", 0.2735, 0.2735, 0.1215], ["Se", "4n", 0.2318, 0.2318, 0.6023]], "relaxed_in": "r²SCAN+rVV10", "starting_structure": "a calculated one, made by putting other elements into a structure from the Materials Project or the Crystallography Open Database and relaxing it with the learned potential PET-OMat"}, "values": {"refractive_index_at_long_wavelengths": 2.9, "electronic_permittivity": 8.39, "refractive_index_at_589_nm": 3.23, "refractive_index_at_589_nm_by_polarisation": {"across c": 3.17, "along c": 3.35}, "birefringence_at_long_wavelengths": 0.035, "birefringence_at_589_nm": 0.181, "abbe_number": null, "onset_of_direct_absorption_at_1_per_μm_eV": 0.94, "onset_above_band_gap_eV": 0.21, "onset_of_direct_absorption_at_10_per_μm_eV": 2.23, "direct_absorption_at_589_nm_per_μm": 6.0, "efficiency_of_an_ideal_solar_cell_0.5_μm_thick_by_direct_absorption_percent": 19.7}, "ground_state": {"method": "r²SCAN+rVV10", "program": "dft", "energy_above_hull_meV_per_atom": 11, "magnetic_order": "none"}, "notes_on_the_results": {"notes": ["Every transition is moved up by 0.38 eV, which makes the least direct gap 0.88 eV, as in HSE06. The band gap in HSE06 is 0.72 eV, and without phonons nothing is absorbed between the two.", "The transition across r²SCAN+rVV10's least direct gap, at Γ, is allowed: its Kane energy 2|p|²/m is 2.38 eV, as a mean over polarisations (3.6 across c and 0.00 along c). That is summed over the 2 transitions within about 0.03 eV of the lowest.", "Some polarisation reaches 1 per μm at 0.90 eV, and at 1.26 eV all of them do, a spread of 0.36 eV. By axis, it is first reached at 0.90 eV across c and 1.26 eV along c.", "Up to 8 eV, the mean ε₂, smoothed by 0.1 eV, has a peak of 11 at 5.2 eV.", "Light of 589 nm lies above the direct gap, so the index there is the real part of a complex one, which we haven't tested and which can change fast with the wavelength. The mean index rises by 0.2143 from 656 to 486 nm, for an Abbe number of 10.4, which doesn't count, since the crystal absorbs at or near those wavelengths.", "Sunlight (AM1.5G) offers 59.3 mA/cm² above the band gap of 0.72 eV, of which a film 500 nm thick on a mirror, with no reflection at its front, absorbs 48.4 by direct transitions. With only the radiative loss of a perfect absorber with that gap, a film's efficiency would be 19.7%.", "Spin–orbit coupling, which is left out, narrows the least direct gap by 0.16 eV, and may move the onsets by as much. The absorption at 589 nm could then be much stronger."]}, "run_times": {"this_property": ["HSE06 single point with band energies (14 atoms, 75 k-points, bands at 5 k-points): 90 s on 16 vCPUs (AMD EPYC).", "HSE06 single point (14 atoms, 75 k-points): 3.1 min on 16 vCPUs (AMD EPYC).", "r²SCAN+rVV10 single point with independent-particle optics, 2 runs (14 atoms, 64 k-points): 58 s (1 k-point for the optics, 19 empty bands) and 16 min (77 empty bands, k·p interpolation between the k-points) on 4 vCPUs (AMD EPYC).", "Together these used 2.3 vCPU-hours."]}}